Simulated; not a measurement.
{"formula": "Sc6NiGe2", "space_group": "P-62m", "property": "Bader charges", "method": {"name": "r²SCAN, with Bader's analysis of the density", "program": "our DFT code", "known_error": "In our tests on over 100 crystals, our DFT code's and VASP's mean charges of an element differed by 0.01 e in the median, and by about 0.3 e at most, in perchlorates, where our DFT code's match a calculation with all the electrons."}, "notes": ["Sites are numbered by element in the order of the structure's list, and are given only where an element's atoms differ by 0.05 e or more.", "A Bader charge is not an oxidation state: in a salt it's usually smaller, and in an alloy it also counts how the atoms share the space.", "Our own script averages the atoms' charges, and gives any maximum of the density on a bond between two like atoms of a non-metal or metalloid to those atoms.", "Electrons between the atoms, as in an electride, count as an atom's unless the density has a maximum there.", "The remaining notes are on the crystal's structure and ground state.", "r²SCAN can give a metal moments that are too large, or that the real one lacks, and can choose the wrong order."], "structure": {"cell": {"a": 7.433, "c": 3.782}, "sites": [["Sc", "3f", 0.4059, 0, 0], ["Sc", "3g", 0.7512, 0, 0.5], ["Ni", "1a", 0, 0, 0], ["Ge", "2d", "1/3", "2/3", 0.5]], "relaxed_in": "r²SCAN", "starting_structure": "a calculated one from the Open Quantum Materials Database"}, "values": {"mean_charges_e": {"Sc": 1.31, "Ni": -3.09, "Ge": -2.38}, "charges_of_unlike_sites_e": {"Sc1": 1.35, "Sc2": 1.27}, "mean_basin_volumes_Å3": {"Sc": 13.6, "Ni": 32.8, "Ge": 33.4}}, "ground_state": {"method": "r²SCAN", "program": "our DFT code", "energy_above_hull_meV_per_atom": 43, "magnetic_order": "ferromagnetic"}, "run_times": {"this_property": ["Our DFT code, r²SCAN single point with Bader charges (9 atoms, 637 k-points, spin-polarised): 82 s on 4 vCPUs (AMD EPYC)."]}}